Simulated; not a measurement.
{"formula": "CaGa6Se10", "space_group": "C2", "property": "refractive index and optical absorption", "method": {"name": "r²SCAN+rVV10 by independent particles, moved to HSE06's gap, without excitons, local fields, phonons or spin–orbit coupling", "program": "dft", "known_error": "In our tests on 54 crystals with direct gaps over 1.2 eV, it missed the refractive index measured below the gap by 3% on average, while Abbe numbers were about a quarter too high, and absorption near the edge was often only half the measured."}, "notes": ["The onsets share the error of HSE06's gap. In our tests on 150 semiconductors to which it gave 1 to 4 eV, HSE06 missed the measured gap by 0.3 eV on average, and was up to about 1 eV too narrow in ionic ones.", "The remaining notes are on the crystal's structure and ground state.", "The gap in r²SCAN+rVV10 is typically 20 to 30% too narrow, by our tests."], "structure": {"cell": {"a": 13.613, "b": 13.5, "c": 9.466, "beta": 89.81}, "sites": [["Ca", "4c", 0.1303, -0.0018, 0.2471], ["Ga", "4c", 0.0413, 0.3384, 0.1666], ["Ga", "4c", 0.0463, 0.8224, 0.6696], ["Ga", "4c", 0.1433, 0.1455, 0.9237], ["Ga", "4c", 0.2071, 0.759, 0.3782], ["Ga", "4c", 0.2186, 0.4728, 0.3402], ["Ga", "4c", 0.245, 0.7137, 0.7571], ["Se", "2a", 0, 0.0479, 0], ["Se", "2b", 0, 0.9483, 0.5], ["Se", "4c", 0.0616, 0.5012, 0.2455], ["Se", "4c", 0.0925, 0.7855, 0.1872], ["Se", "4c", 0.0909, 0.2124, 0.331], ["Se", "4c", 0.1249, 0.3227, 0.9306], ["Se", "4c", 0.1231, 0.675, 0.5724], ["Se", "4c", 0.1759, 0.1234, 0.6713], ["Se", "4c", 0.1793, 0.8755, 0.8247], ["Se", "4c", 0.2091, 0.4131, 0.5811], ["Se", "4c", 0.22, 0.5923, 0.9362]], "relaxed_in": "r²SCAN+rVV10", "starting_structure": "a guess, made by putting other elements into another crystal's structure, and relaxing or resizing it with learned potentials"}, "values": {"refractive_index_at_long_wavelengths": 2.5, "electronic_permittivity": 6.26, "refractive_index_at_589_nm": 2.67, "refractive_index_at_589_nm_by_polarisation": {"at 36° from a": 2.66, "along b": 2.67, "at 36° from c": 2.69}, "birefringence_at_long_wavelengths": 0.033, "birefringence_at_589_nm": 0.026, "abbe_number": null, "onset_of_direct_absorption_at_1_per_μm_eV": 2.72, "onset_above_band_gap_eV": 0.27, "onset_of_direct_absorption_at_10_per_μm_eV": 3.6, "direct_absorption_at_589_nm_per_μm": 0, "efficiency_of_an_ideal_solar_cell_0.5_μm_thick_by_direct_absorption_percent": 9.6}, "ground_state": {"method": "r²SCAN+rVV10", "program": "dft", "energy_above_hull_meV_per_atom": 8, "magnetic_order": "none"}, "notes_on_the_results": {"notes": ["Every transition is moved up by 0.53 eV, which makes the least direct gap 2.45 eV, as in HSE06. That is also its band gap.", "The transition across r²SCAN+rVV10's least direct gap, at Γ, is allowed: its Kane energy 2|p|²/m is 1.73 eV, as a mean over polarisations.", "Some polarisation reaches 1 per μm at 2.48 eV, and at 2.86 eV all of them do, a spread of 0.38 eV. The first polarisation lies at 28° from c and the last along b, 90° apart.", "Up to 9 eV, the mean ε₂, smoothed by 0.1 eV, has a peak of 10 at 5.3 eV.", "The mean index rises by 0.1684 from 656 to 486 nm, for an Abbe number of 9.9, which doesn't count, since the crystal absorbs at or near those wavelengths.", "Sunlight (AM1.5G) offers 6.9 mA/cm² above the band gap of 2.45 eV, of which a film 500 nm thick on a mirror, with no reflection at its front, absorbs 4.9. With only the radiative loss of a perfect absorber with that gap, a film's efficiency would be 9.6%."]}, "run_times": {"this_property": ["HSE06 single point with band energies (34 atoms, 12 k-points, bands at 6 k-points): 2.5 min on 32 vCPUs (Intel Xeon).", "r²SCAN+rVV10 single point with independent-particle optics (34 atoms, 24 k-points, 12-point k-mesh for the optics, 415 bands, k·p interpolation between the k-points): 2.2 min on 16 vCPUs (Intel Xeon).", "r²SCAN+rVV10 single point with independent-particle optics (34 atoms, 24 k-points, 1 k-point for the optics, 69 empty bands): 89 s on 16 vCPUs (Intel Xeon).", "Together these used 2.3 vCPU-hours."]}}